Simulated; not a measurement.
{"formula": "CeUVO6", "space_group": "P-31c", "property": "magnetic ground state among collinear orders", "method": {"name": "r²SCAN+U (U = 1 eV on Ce, 1 eV on uranium and 1 eV on V)", "program": "dft", "known_error": "On oxides and halides with a U in our tests, it told rightly whether a magnet has a net moment or is an antiferromagnet in 158 of 184, missed measured ordered moments by 0.3 μB on average, and gave an order to 10 of 11 that really have none."}, "notes": ["The moments are spins alone, and a site's is that within a sphere whose radius is about 0.4 of its atom's shortest bond.", "The values with spin–orbit coupling rest on a further run, with no atom moved and the spins started along c. All the others leave it out. A small change in Ce's spin doesn't show that the coupling matters little.", "The electrons with a U may settle in several states, and this is the lowest that a search found in this cell. The moment on Ce is the spin alone, without the orbital moment, which opposes the spin and is usually larger.", "The ground state's two gaps alone don't show whether spin–orbit coupling has inverted the bands.", "In our tests on oxides, the gap in r²SCAN with a U missed measured ones by 0.5 eV on average, and was about as often too wide as too narrow."], "caution": "Some of these results are doubtful; see the notes after them.", "values": {"magnetic_order": "ferromagnetic", "kind_of_order_is_decided_in_this_method": true, "net_moment_μB_per_formula_unit": 3.0, "magnetisation_T": 0.27, "site_moments_μB": {"Ce": 0.96, "U": 0.11, "V": 1.47}, "with_spin_orbit": {"sizes_of_spin_moments_μB": {"Ce": 0.93, "V": 1.47}, "net_spin_moment_μB_per_formula_unit": 2.97}, "without_it_on_the_same_k_points": {"sizes_of_spin_moments_μB": {"Ce": 0.96, "V": 1.47}, "net_spin_moment_μB_per_formula_unit": 3.0}, "list_of_orders": [{"order": "parallel spins", "energy_meV_per_magnetic_atom": 0}, {"order": "spins opposed in none of the V–V pairs at 5.40 Å, none at 5.99 Å and all of the Ce–Ce pairs at 5.11 Å", "energy_meV_per_magnetic_atom": 2.3}, {"order": "spins opposed in 2/3 of the V–V pairs at 5.40 Å, 2/3 at 5.99 Å and none of the Ce–Ce pairs at 5.11 Å", "energy_meV_per_magnetic_atom": 2.3}, {"order": "Ce opposed to V (0.3 μB on U)", "energy_meV_per_magnetic_atom": 133}]}, "structure": {"cell": {"a": 5.404, "c": 10.215}, "sites": [["Ce", "2b", 0, 0, 0], ["U", "2c", "1/3", "2/3", 0.25], ["V", "2d", "2/3", "1/3", 0.25], ["O", "12i", 0.0094, 0.3628, 0.6428]], "relaxed_in": "r²SCAN+U (U = 1 eV on Ce, 1 eV on uranium and 1 eV on V)", "starting_structure": "a calculated one from the Alexandria database"}, "ground_state": {"method": "r²SCAN+U", "program": "dft", "energy_above_hull_meV_per_atom": 147}, "notes_on_the_results": {"notes": ["By their coarse meshes of k-points, the list's energies can be several meV off.", "This is the lowest state found from ten collinear starts. The list's distances and energies, per Ce or V atom, are from rougher runs with fewer k-points, on the structure relaxed from parallel spins. The list leaves out further states, from +2.4 up."]}}